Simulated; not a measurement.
{"formula": "La8SiBi5", "space_group": "I-4", "property": "magnetic moments under pressure", "method": {"name": "r²SCAN+rVV10, from cells of slightly less and more volume with the shape and atoms relaxed, at 0 K", "program": "dft", "known_error": "In our tests of r²SCAN on three strongly magnetic metals, the net moment's fall with pressure was within 12% of the measured one in two of them, but three times too small in YFe₂, and in 29 crystals whose d ln m/d ln V was 1 or more, another meta-GGA found no magnetic order in half, and typically differed by a factor of two in the rest."}, "notes": ["The values leave out spin–orbit coupling."], "caution": "The crystal's structure or ground state is in some doubt; see the notes after the results.", "values": {"log_moment_slope_with_log_volume": 5.3, "hydrostatic_bulk_modulus_GPa": 50.0}, "structure": {"cell": {"a": 9.733, "c": 9.829}, "sites": [["La", "8g", 0.0685, 0.1765, 0.2975], ["La", "8g", 0.0709, 0.3014, 0.9498], ["Si", "2a", 0, 0, 0], ["Bi", "2c", 0, 0.5, 0.25], ["Bi", "8g", 0.1185, 0.2534, 0.6224]], "relaxed_in": "r²SCAN+rVV10", "starting_structure": "a calculated one from the Alexandria database"}, "ground_state": {"method": "r²SCAN+rVV10", "program": "dft", "energy_above_hull_meV_per_atom": 29, "magnetic_order": "ferromagnetic"}, "notes_on_the_results": {"notes": ["With 2% less and more volume (steps of 0.02 in ln V), and the shape and atoms relaxed, in the same magnetic order, the pressure changes by +1.03 and −0.97 GPa, which is a bulk modulus of 50.0 GPa. Each 1% of volume changes a by 0.32% and c by 0.36%.", "The integral of the spin density's size, which is 0.31 μB per atom, changes by −12.57% when squeezed and by +8.63% when stretched, so d ln m/d ln V is 5.30. The net moment changes by −0.488 and +0.326 μB per formula unit.", "The remaining notes are on the crystal's structure and ground state.", "DFT often gives a metal weak moments that the real one lacks, so this one's may not be real."]}, "run_times": {"this_property": ["r²SCAN+rVV10 relaxation in a fixed cell, 5 runs (14 atoms, 192 k-points, spin-polarised): from 1.9 min (3 steps) to 2.7 min (4 steps) on 16 vCPUs (AMD EPYC), summing to 11 min."]}}